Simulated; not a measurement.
{"formula": "KAgSbSe3", "space_group": "P2_1/m", "property": "optical response and colour of a metal", "method": {"name": "r²SCAN+rVV10", "program": "dft", "known_error": "In our tests on 21 metals, its reflectance near 633 nm missed the measured one by 4 percentage points in the median, but by 19 to 28 in copper, TiN and AuAl₂, and in an earlier test by 38 in VN."}, "notes": ["The spectrum is that of independent particles, without local fields or spin–orbit coupling. The free electrons' damping isn't calculated, but taken as 0.1 eV. The transitions between bands are smeared by 0.1 eV, and their lifetimes, which would smooth peaks and dips, are left out.", "A reflectance is a flat surface's at normal incidence, and the colour is that of its mirror reflection in daylight. They and ε are means over polarisations. The film is free-standing and has that mean ε, and the sunlight is AM1.5G. The sphere is far smaller than the wavelength, and a value for a range is a mean over photon energy.", "The lowest plasmon is taken as the first energy at which ε₁ rises through zero with an ε₂ under 2, or under 5 if that zero is sharp. The strongest peak of energy loss can lie far higher. Over 8 eV ε₁ often grazes zero, so the plasmon can be many eV wide, and another zero could have counted. Its energy hasn't been tested against measurement."], "structure": {"cell": {"a": 8.807, "b": 4.068, "c": 9.488, "beta": 106.02}, "sites": [["K", "2e", 0.2084, 0.25, 0.2612], ["Ag", "2e", 0.0685, 0.25, 0.595], ["Sb", "2e", 0.674, 0.25, 0.1371], ["Se", "2e", 0.1142, 0.25, 0.8884], ["Se", "2e", 0.543, 0.25, 0.8379], ["Se", "2e", 0.755, 0.25, 0.4498]], "relaxed_in": "r²SCAN+rVV10", "starting_structure": "a calculated one from the Alexandria database"}, "values": {"unscreened_plasma_energy_of_free_electrons_eV": 1.68, "least_unscreened_plasma_energy_over_polarisations_eV": 0.95, "polarisation_of_plasmon_and_onset": "in the direction in which the crystal conducts best", "lowest_plasmon_eV": 14.26, "interband_onset_eV": null, "reflectance_percent": {"450 nm": 34, "550 nm": 27, "633 nm": 22, "650 nm": 22}, "permittivity_at_633_nm": {"ε1": 7.4, "ε2": 1.6}, "interband_ε2": {"0.5 eV": 19, "0.75 eV": 12, "1 eV": 5.5, "1.25 eV": 4.1, "1.5 eV": 1.9, "2 eV": 1.5, "3 eV": 7.8, "5 eV": 7.8}, "colour_CIELAB": {"L*": 59, "a*": -1, "b*": -10, "C*": 10}, "sunlight_absorbed_by_an_opaque_piece_percent": 71, "daylight_through_a_10_nm_film_percent": 68, "width_of_hyperbolic_range_eV": 0.14, "absorption_of_a_small_sphere_in_water_um2_per_um3": {"400 to 700 nm": 4.7, "700 to 1350 nm": 7.9}, "mean_interband_ε2_from_800_to_2500_nm": 7.4}, "ground_state": {"method": "r²SCAN+rVV10", "program": "dft", "energy_above_hull_meV_per_atom": 65, "magnetic_order": "none"}, "notes_on_the_results": {"notes": ["The free electrons' plasma energy is 1.68 eV (2.3 along b, 1.5 at 50° from c and 0.9 at 33° from a). The plasmon is given for light polarised in the direction in which the crystal conducts best. That polarisation's ε₁ first rises through zero at 1.14 eV, but with an ε₂ of 4.3 that is too damped to count as a plasmon. With such a loss a zero counts only if its width is under a fifth of its energy, and this one's width is 0.75 eV. The lowest zero that is sharp, or has little loss, is the plasmon at 14.26 eV.", "Up to 8 eV, the mean ε₂ of the transitions between bands has a local peak of 12 at 4.1 eV. For light polarised in the direction in which the crystal conducts best, the ε₂ of the transitions between bands is already over 1 at 0.3 eV, the lowest energy that is looked at, so no onset is given. A clear window, in which it stays under 1 just above the plasmon, is looked for only where the plasmon lies under 5 eV.", "At 633 nm, depending on the polarisation, the reflectance runs from 21 to 24%, a contrast of 3 points.", "Between 0.5 and 5 eV, a small sphere of it in water absorbs with its most prominent peak at 1.00 eV, where its cross-section for each volume is 12 μm² per μm³ and ε is −2.6 + 4.7i for the polarisation that absorbs most. By 5 eV that cross-section has risen further, to 57. The sphere's plasmon needs ε₁ near −3.5 and a small ε₂.", "From 0.77 eV to 0.91 eV the crystal is hyperbolic: ε₁ is negative for one polarisation and positive for another, and in both larger in size than ε₂. The loss matters least at 0.82 eV, where ε is −9.9 + 7.2i along b and 6.1 + 4.5i at 19° from c. Its lower end is set by the positive ε₁, and just beyond it ε is 6.1 + 6.9i at 9° from c. Its upper end is set by the negative ε₁, and just beyond it ε is −5.0 + 5.3i along b."]}, "run_times": {"this_property": ["r²SCAN+rVV10 single point with independent-particle optics (12 atoms, 192 k-points, 182 bands, k·p interpolation between the k-points): 2.0 min on 16 vCPUs (Intel Xeon)."]}}